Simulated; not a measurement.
{"formula": "BeSiAs2", "space_group": "I-42d", "property": "self-trapping of a carrier as a small polaron", "of": {"carrier": "electron"}, "method": {"name": "r²SCAN supercell at one k-point, searched from several distortions in PBEsol, with the carrier's self-interaction avoided by taking its energy from an orbital of the distorted, neutral cell and its forces from a run with a twentieth of it", "program": "VASP 6.6.1, with our DFT code for the permittivities", "known_error": "In 34 cases in oxides and halides, of which only three were free holes, it agreed with measurement on whether a carrier traps itself."}, "notes": ["A starting distortion around a single atom was calculated for Si and Be, and for no other element.", "The remaining notes are on the crystal's structure and ground state.", "The gap in r²SCAN is typically 20 to 30% too narrow, by our tests."], "structure": {"cell": {"a": 5.334, "c": 10.646}, "sites": [["Be", "4a", 0, 0, 0], ["Si", "4b", 0, 0, 0.5], ["As", "8d", 0.2331, 0.25, 0.125]], "relaxed_in": "r²SCAN", "starting_structure": "a calculated one from the Materials Project"}, "values": {"trapping_energy_eV": 0.0}, "ground_state": {"method": "r²SCAN", "program": "our DFT code", "energy_above_hull_meV_per_atom": 0, "magnetic_order": "none"}, "notes_on_the_results": {"notes": ["The supercell has 48 atoms, and its images lie 10.0 Å apart. In that cell, at one mean-value k-point, away from Γ, VASP relaxed three starting distortions with PBEsol, in which none bound the electron, and then the likeliest of them with r²SCAN. In r²SCAN, at that k-point, the undistorted cell's lowest empty orbital is 55% on As, 29% on Si and 16% on Be, counting only what lies within spheres about the atoms, which would miss much of it if it is s-like.", "No self-trapped electron was found. From the likeliest starting structure it spread too far to count as localised in both functionals, even when the forces that it exerts on the atoms were artificially increased. So the trapping energy is given as 0. A large polaron, wider than the cell, isn't ruled out."]}, "run_times": {"this_property": ["Our DFT code, r²SCAN single point (8 atoms, 75 k-points): 7 s on 4 vCPUs (AMD EPYC).", "Our DFT code, r²SCAN DFPT Γ-point phonons, permittivity and Born charges with their ground state (8 atoms, 147 k-points, further k-points of its own for the field's response): 25 s on 16 vCPUs (AMD EPYC)."]}}